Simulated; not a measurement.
{"material": "amorphous Zn₃₃Ga₃₀In₂₃Al₁₄ oxide", "nominal_atomic_percent": {"Al": 6.0, "Ga": 12.85, "In": 9.85, "O": 57.17, "Zn": 14.13}, "how_its_cells_were_made": "The learned potential PET-MAD-S 1.6 cooled 6 melts of about 99 atoms (starting temperature 3000 to 3700 K) at 65 to 82 K/ps, with its pressure corrected to DFT's, to 45% of their starting temperature, and then to 300 K in a few ps. VASP, in r²SCAN+rVV10 without spin, then relaxed each glass's atoms and volume at 0 K. Springs kept the hot anions from pairing. So fast a quench leaves more disorder than a real glass has, and the composition may really crystallise or unmix.", "cell": "Number 1 of 6. One cell's values scatter about the glass's.", "atoms_in_the_cell": {"Al": 6, "Ga": 12, "In": 10, "O": 56, "Zn": 14}, "structure": {"method": "A learned potential's quench, last relaxed in r²SCAN+rVV10 by our DFT code.", "cubic_cell_side_angstrom": 10.629, "positions_angstrom": {"Al": [[9.62, 5.43, 0.9], [8.48, 0.07, 2.07], [8.68, 4.64, 6.15], [1.12, 6.6, 9.57], [7.76, 8.13, 0.56], [9.45, 8.92, 8.6]], "Ga": [[9.57, 1.09, 8.09], [6.98, 9.8, 6.33], [7.69, 7.23, 6.23], [1.98, 2.05, 9.14], [5.59, 10.04, 1.89], [0.76, 5.24, 3.54], [4.17, 10.18, 4.53], [6.99, 3.1, 8.52], [2.58, 4.86, 7.54], [10.48, 2.31, 0.39], [1.38, 9.68, 3.02], [3.98, 10.17, 9.89]], "In": [[9.33, 2.63, 3.15], [6.5, 1.93, 4.23], [9.74, 10.2, 5.39], [3.06, 1.61, 2.12], [4.14, 4.86, 2.98], [9.04, 7.59, 3.46], [1.09, 2.81, 5.82], [4.53, 1.31, 7.19], [5.06, 4.8, 6.03], [0.17, 7.03, 6.45]], "O": [[1.73, 2.4, 0.49], [6.17, 0.72, 5.9], [8.01, 1.66, 8.91], [6.94, 0.55, 1.23], [6.08, 3.54, 10.03], [9.82, 1.05, 1.5], [8.25, 4.42, 8.07], [10.22, 10.46, 9.23], [5.61, 9.35, 3.62], [7.02, 5.52, 6.14], [2.86, 3.75, 9.06], [7.99, 9.02, 9.7], [8.56, 10.14, 7.29], [10.55, 9.02, 3.92], [9.23, 6.26, 5.3], [7.28, 6.49, 3.13], [7.26, 3.0, 2.54], [4.17, 5.79, 7.63], [8.9, 7.33, 7.74], [8.34, 6.48, 0.31], [2.56, 6.19, 10.47], [2.32, 1.66, 7.28], [4.15, 3.33, 1.51], [3.69, 10.2, 6.32], [5.44, 3.81, 4.25], [6.18, 8.25, 6.82], [9.62, 3.69, 1.25], [5.29, 0.45, 8.97], [5.94, 6.4, 9.42], [0.43, 3.47, 3.93], [8.23, 3.45, 4.89], [1.32, 6.41, 4.84], [3.91, 8.42, 9.48], [1.59, 0.83, 3.31], [2.31, 0.17, 9.36], [10.41, 4.28, 6.67], [0.17, 8.03, 9.53], [5.56, 3.12, 7.32], [8.45, 0.71, 3.77], [8.07, 8.74, 5.12], [2.87, 9.0, 3.92], [10.3, 1.34, 6.37], [8.61, 8.97, 1.87], [0.07, 2.43, 9.13], [4.56, 1.13, 3.61], [6.09, 8.51, 0.97], [4.35, 6.69, 1.94], [1.38, 6.18, 7.89], [0.05, 5.28, 10.12], [4.08, 0.05, 1.05], [10.18, 6.11, 2.43], [0.42, 9.09, 6.83], [2.16, 5.18, 2.36], [4.52, 6.32, 4.59], [1.56, 8.85, 1.4], [2.82, 4.04, 5.94]], "Zn": [[4.83, 7.24, 0.16], [7.19, 4.72, 3.68], [2.49, 4.31, 0.47], [6.11, 2.73, 1.07], [4.83, 4.76, 9.25], [1.91, 10.25, 7.22], [2.45, 7.15, 1.55], [10.17, 4.26, 8.57], [4.95, 7.6, 8.1], [7.09, 0.11, 9.72], [7.81, 6.18, 9.05], [2.94, 7.29, 4.64], [5.65, 7.45, 3.27], [0.94, 9.63, 10.37]]}}, "density": {"method": "The volume that VASP's r²SCAN+rVV10 gave after the learned potential's quench.", "known_error": "It was 4% from the measured density (root mean square) in 45 oxide glasses and dense films.", "g_per_cm3": 5.47}, "thermal_conductivity": {"method": "Calculated by the harmonic theory of Allen and Feldman, in r²SCAN+rVV10 without spin, by our plane-wave PAW DFT code. That relaxed the cell's atoms again at its volume, to 0.003 eV/Å, and found its force constants by perturbation theory, at 500 eV and Γ. They were interpolated to 4×4×4 wavevectors, with the long-ranged forces of the Born charges. A mode's diffusivity sums its couplings to the others by the heat flux, and we gave that sum's delta function a Gaussian's standard deviation of 1.1 meV, which is four spacings of the lower half of the modes. The modes have Bose–Einstein statistics, and the structure is frozen at every temperature. Anharmonicity, the long free paths of sound waves, any electrons' heat and a film's interfaces are left out.", "known_error": "It usually reads low, and it failed its check on films. For about 55 bulk oxide glasses at room temperature, it gave a median 0.8 of the measured value, and 0.65 to 1.1 for eight in ten. About a quarter of those were measured as diffusivities, which we multiplied by our own heat capacities. For 19 oxide and nitride films the median was 0.8 too, but that range was 0.5 to 1.6, and it predicted the changes between one laboratory's films no better than assuming none. In–Zn and In–Ga–Zn oxides read 0.45 to 0.75, and no oxide of Hf or Zr could be checked. Other temperatures are nearly unchecked, and the cold values can be much lower still, as Si₃N₄'s was at 100 K.", "at_300_k_w_per_m_k": 0.783, "along_x_y_and_z_at_300_k_w_per_m_k": [0.759, 0.818, 0.772], "by_temperature_w_per_m_k": {"100 K": 0.452, "150 K": 0.587, "200 K": 0.677, "250 K": 0.739, "300 K": 0.783, "400 K": 0.837, "500 K": 0.866, "600 K": 0.884}}, "dielectric_response": {"method": "Perturbation theory in r²SCAN+rVV10 by our DFT code, on a shifted 2×2×2 mesh, with the ions' part from the harmonic modes at Γ. One soft mode can dominate that part in a cell.", "known_error": "These weren't themselves checked against measurements. In 356 oxide cells both constants were a median 2% above those of a method in VASP, whose static constant erred by about 25% against measured oxides. That one was 1.6 to 1.8 times too high for five of nine films with much La or Zr, and only 0.4 to 0.6 of the four highest measured constants, those of Nb₂O₅, SrTa₂O₆, LaLuO₃ and a bismuth borate.", "electronic_dielectric_constant": 3.83, "static_dielectric_constant": 12.8, "mean_born_charges_e": {"Al": 2.82, "Ga": 2.82, "In": 3.21, "O": -2.01, "Zn": 2.11}}, "run_times": ["r²SCAN+rVV10 relaxation, perturbation theory with a field and Allen–Feldman sums in our DFT code (98 atoms): 492 s on 16 vCPUs (AMD EPYC)."]}